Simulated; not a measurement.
{"material": "Zr₂Rh on Si(111)", "family": "metallic compounds on silicon and germanium", "design": {"semiconductor": "Si", "face": "(111)", "contact": "Zr2Rh"}, "name": "Zr₂Rh on Si(111)", "semiconductor": "Si", "semiconductor_face": "(111)", "contact": "Zr2Rh", "contact_structure": "relaxed from COD 1524522", "contact_space_group": "I4/mcm", "spin": "none, so any magnetic order is left out", "terminating_element": null, "segregated_element": null, "method": "Periodic cells of alternating semiconductor and contact, each with two interfaces and its own orientation of the contact, which takes the strain. The learned potential PET-MAD chose each cell's endings and arrangement. Our DFT code then relaxed all but the semiconductor's middle in r²SCAN (PAW, 480 eV). A barrier joins r²SCAN's Fermi level to the bulk's HSE06 band edges through the electrostatic potential in that middle, with spin–orbit coupling in the valence edge. It and the interface energy are means of the cell's two interfaces. The interface energy is against the bulk semiconductor and the strained contact, whose strain energy is the learned potential's, at the chemical potentials given, which are in the middle of any range that is left free, and against the pure element for any added atoms. That with no reservoir has each cell at the potentials that favour it least, of those that the two crystals allow. A relaxation has settled once its forces are under 0.12 eV/Å and the next step promises under 0.03 eV, or once they are under 0.35 eV/Å and two steps have gained under 0.03 eV.", "check_against_measurements": {"summary": "This method failed its comparison with measurements on such contacts. Against published barriers of 12 compound contacts on Si and Ge, half of them sputtered nitrides and most with one reading, it was 0.30 eV off (root mean square). The difference between two contacts was 0.36 eV off, which is worse than the 0.26 eV of predicting none, and had the right sign in only 7 of 18 pairs that differ by 0.2 eV or more. Three of the nitrides, including the worst miss, had an amorphous layer at the interface, which the calculation lacks, but it fails without them too. SiGe and interface energies are unchecked. So these values are this method's, and aren't known to be a real contact's.", "properties": {}}, "notes": ["every interface is clean and at 0 K; the search lets the outer 3 to 4 Å of each crystal mix, which for a reactive metal can take up most or all of the contact, as that may be only 11 Å thick", "the search is short and can miss the lowest arrangement, and the barriers have no image lowering or band bending", "the k-mesh is shifted to leave out the zone's centre, so states at a band's very edge aren't sampled; a negative barrier means that the Fermi level lies in the band, and its size is rough", "VASP supplied the band edges' small steps from the k-mesh to the true extrema, and the spin–orbit shift"], "caution": "Some of these results are doubtful; see the notes after them.", "electron_barrier_eV": 0.32, "hole_barrier_eV": 0.8, "hse06_band_gap_eV": 1.12, "interface_energy_J_per_m2": -0.49, "interface_energy_with_no_reservoir_J_per_m2": -0.31, "values_are": "means over the cells", "cells_without_a_result": 0, "barrier_standard_error_eV": 0.07, "barrier_standard_error_is": "from the difference between a cell's two interfaces", "chemical_potentials_against_the_elements_eV": {"Si": 0.0, "Zr": -0.44, "Rh": -0.89}, "cells": [{"contact_face": "(112)", "contact_strains_percent": [-4.0, -5.6], "area_angstrom2": 89.7, "formula": "Rh26Si118Zr46", "electron_barrier_eV": 0.23, "hole_barrier_eV": 0.89, "interface_energy_J_per_m2": -0.81, "rough_electron_barriers_at_the_semiconductors_upper_and_lower_faces_from_the_field_in_its_middle_eV": [0.17, 0.29], "k_mesh": [4, 4, 1], "largest_force_eV_per_angstrom": 0.068, "relaxation_settled": true, "thickest_mixed_layer_angstrom": 3.4, "contact_atoms": 72, "contact_atoms_over_3.6_angstrom_from_the_semiconductors": 28, "structure_from_the_learned_potential": {"lattice_angstrom": [[-1.923, 9.993, 0.0], [-7.693, -6.662, 0.0], [2.911, 6.413, 40.656]], "species": ["Rh", "Zr", "Rh", "Zr", "Zr", "Rh", "Zr", "Zr", "Zr", "Zr", "Si", "Rh", "Si", "Zr", "Si", "Si", "Rh", "Si", "Zr", "Rh", "Rh", "Si", "Si", "Zr", "Zr", "Zr", "Zr", "Rh", "Rh", "Si", "Si", "Si", "Si", "Si", "Si", "Si", "Si", "Si", "Si", "Si", "Si", "Si", "Si", "Si", "Si", "Si", "Si", "Si", "Si", "Si", "Si", "Si", "Si", "Si", "Si", "Si", "Si", "Si", "Si", "Si", "Si", "Si", "Si", "Si", "Si", "Si", "Si", "Si", "Si", "Si", "Si", "Si", "Si", "Si", "Si", "Si", "Si", "Si", "Si", "Si", "Si", "Si", "Si", "Si", "Si", "Si", "Si", "Si", "Si", "Si", "Si", "Si", "Si", "Si", "Si", "Si", "Si", "Si", "Si", "Si", "Si", "Si", "Si", "Si", "Si", "Si", "Si", "Si", "Si", "Si", "Si", "Si", "Si", "Si", "Si", "Si", "Si", "Si", "Si", "Si", "Si", "Si", "Si", "Si", "Si", "Si", "Si", "Zr", "Zr", "Si", "Si", "Si", "Si", "Si", "Si", "Rh", "Si", "Si", "Si", "Rh", "Si", "Rh", "Rh", "Rh", "Zr", "Zr", "Si", "Zr", "Si", "Zr", "Si", "Zr", "Zr", "Zr", "Rh", "Rh", "Zr", "Zr", "Zr", "Rh", "Zr", "Rh", "Zr", "Zr", "Zr", "Zr", "Rh", "Rh", "Rh", "Rh", "Zr", "Zr", "Zr", "Zr", "Zr", "Zr", "Zr", "Zr", "Rh", "Rh", "Rh", "Rh", "Zr", "Zr", "Zr", "Zr", "Zr", "Zr", "Zr", "Zr"], "cartesian_positions_angstrom": [[-3.64, 5.372, -17.812], [-2.968, -1.684, -17.58], [-6.241, -5.094, -17.632], [-7.011, 2.316, -17.451], [-4.051, 2.621, -17.259], [-7.408, -0.547, -17.254], [-5.719, -2.589, -17.098], [-0.412, -0.147, -16.593], [-5.429, 5.218, -15.955], [-2.106, 4.627, -15.833], [-3.178, 7.124, -15.84], [-2.141, 1.747, -15.655], [-7.571, -4.097, -15.496], [-4.981, 0.111, -15.29], [-6.028, 2.515, -15.051], [-7.258, -1.612, -15.046], [-7.786, 4.132, -15.1], [-3.744, -2.286, -15.001], [-8.405, 1.045, -14.74], [-1.687, -1.037, -14.338], [-4.056, 3.154, -13.957], [-2.878, 1.034, -13.511], [-6.034, 4.403, -13.408], [-5.734, -3.295, -13.373], [-3.87, 6.244, -13.307], [-7.614, -6.101, -13.28], [-1.414, 3.439, -13.148], [-7.814, -0.818, -12.907], [-3.928, -1.081, -12.865], [-1.827, -1.116, -11.726], [-7.698, 2.255, -11.692], [-3.813, 2.457, -11.562], [-5.835, -1.084, -11.512], [-1.894, 5.561, -11.318], [-5.816, 5.577, -11.299], [-7.62, -4.367, -11.197], [-3.809, 0.177, -10.792], [-5.819, 3.32, -10.621], [-7.692, 0.155, -10.613], [-9.581, 3.3, -10.596], [-3.803, 6.743, -10.601], [-1.933, 3.379, -10.447], [-5.744, -3.218, -10.463], [-3.841, 0.005, -8.379], [-5.787, 3.294, -8.26], [-7.668, 0.0, -8.26], [-1.93, 9.975, -8.247], [-3.839, 6.668, -8.246], [-1.929, 3.324, -8.143], [-5.737, -3.324, -8.151], [-5.742, 1.088, -7.472], [-1.942, 1.079, -7.47], [-3.819, -2.18, -7.469], [-3.879, 4.437, -7.463], [-1.903, 7.758, -7.465], [-7.689, 4.42, -7.461], [-7.683, -2.211, -7.45], [-7.693, -2.221, -5.104], [-1.923, 7.773, -5.104], [-5.77, 1.11, -5.104], [-7.693, 4.442, -5.104], [-1.923, 1.11, -5.104], [-3.846, 4.442, -5.104], [-3.846, -2.221, -5.104], [-5.77, -1.11, -4.318], [-7.693, 2.221, -4.318], [-3.846, 2.221, -4.318], [-5.77, 5.552, -4.318], [-7.693, -4.442, -4.318], [-1.923, 5.552, -4.318], [-1.923, -1.11, -4.318], [-5.77, -1.11, -1.963], [-7.693, 2.221, -1.963], [-3.846, 2.221, -1.963], [-5.77, 5.552, -1.963], [-7.693, -4.442, -1.963], [-1.923, 5.552, -1.963], [-1.923, -1.11, -1.963], [-3.846, 0.0, -1.178], [-5.77, 3.331, -1.178], [-1.923, 3.331, -1.178], [-3.846, 6.662, -1.178], [-5.77, -3.331, -1.178], [-7.693, 0.0, -1.178], [-1.923, 9.993, -1.178], [-3.846, 0.0, 1.178], [-5.77, 3.331, 1.178], [-1.923, 3.331, 1.178], [-3.846, 6.662, 1.178], [-5.77, -3.331, 1.178], [-7.693, 0.0, 1.178], [-1.923, 9.993, 1.178], [-1.923, 1.11, 1.963], [-3.846, 4.442, 1.963], [-7.693, -2.221, 1.963], [-1.923, 7.773, 1.963], [-3.846, -2.221, 1.963], [-5.77, 1.11, 1.963], [-7.693, 4.442, 1.963], [-1.923, 1.11, 4.318], [-3.846, 4.442, 4.318], [-7.693, -2.221, 4.318], [-1.923, 7.773, 4.318], [-3.846, -2.221, 4.318], [-5.77, 1.11, 4.318], [-7.693, 4.442, 4.318], [-7.693, -4.442, 5.104], [-1.923, 5.552, 5.104], [-5.77, -1.11, 5.104], [-7.693, 2.221, 5.104], [-1.923, -1.11, 5.104], [-3.846, 2.221, 5.104], [-5.77, 5.552, 5.104], [-5.76, -1.078, 7.379], [-1.914, 5.552, 7.405], [-5.841, 5.516, 7.457], [-7.693, -4.419, 7.479], [-1.938, -1.176, 7.496], [-7.643, 2.235, 7.511], [-3.875, 2.262, 7.532], [-5.785, -3.25, 8.209], [-3.86, -0.009, 8.224], [-7.688, -0.056, 8.248], [-3.871, 6.488, 8.268], [-1.899, 3.383, 8.258], [-1.941, 9.991, 8.282], [-5.768, 3.378, 8.485], [-7.764, 1.966, 10.314], [-3.721, 8.207, 10.457], [-5.723, -2.492, 10.457], [-1.661, 4.264, 10.467], [-4.264, -0.506, 10.489], [-3.842, 5.33, 10.542], [-7.493, -0.793, 10.585], [-0.138, 0.478, 10.6], [-5.65, 3.659, 10.879], [-4.396, 1.686, 11.228], [-6.011, 5.956, 11.266], [-1.038, 2.348, 11.762], [-2.377, 0.487, 11.803], [-2.003, 6.6, 11.8], [-6.348, -4.579, 11.8], [-7.586, 0.476, 12.734], [-4.299, 6.604, 12.812], [-3.203, 3.743, 12.816], [-7.669, -2.222, 12.916], [-5.983, 2.263, 12.92], [-9.034, 2.882, 13.051], [-4.928, -2.79, 13.195], [-4.764, -0.115, 13.518], [-1.99, -1.048, 13.673], [-6.343, 4.68, 13.88], [-1.275, 1.676, 14.435], [-2.077, 6.686, 14.545], [-4.047, 5.065, 15.418], [-7.335, -0.827, 15.374], [-7.186, 1.828, 15.381], [-4.323, 2.458, 15.497], [-3.34, -2.603, 15.512], [-8.51, 4.233, 15.639], [-6.244, -3.217, 15.597], [-3.114, 0.127, 15.685], [-2.625, 9.1, 16.342], [-1.635, 4.092, 16.331], [-5.286, -0.363, 17.125], [-6.228, 4.578, 17.163], [-7.196, -2.079, 18.015], [-8.149, 2.86, 18.076], [-2.888, -1.255, 18.155], [-3.804, 3.781, 18.04], [-8.376, 0.265, 17.915], [-7.472, -4.738, 18.134], [-2.672, 1.407, 18.155], [-3.596, 6.386, 18.029], [-5.722, 2.042, 19.022], [-4.772, -2.981, 18.956], [-2.635, 9.066, 19.73], [-1.65, 4.369, 19.809], [-4.51, 7.384, 20.698], [-3.528, 2.562, 20.599], [-8.011, 1.49, 20.658], [-6.916, -3.334, 20.515], [-3.795, -0.151, 20.727], [-4.752, 4.823, 20.732], [-7.707, 4.145, 20.531], [-6.648, -0.651, 20.563], [-1.131, 1.674, 21.495], [-2.211, 6.579, 21.889], [-5.818, 2.212, 22.348], [-4.752, -2.936, 22.343]]}, "structure_relaxed_in_r2scan": {"lattice_angstrom": [[-1.923, 9.993, 0.0], [-7.693, -6.662, 0.0], [2.914, 6.441, 40.627]], "species": ["Rh", "Zr", "Rh", "Zr", "Zr", "Rh", "Zr", "Zr", "Zr", "Zr", "Si", "Rh", "Si", "Zr", "Si", "Si", "Rh", "Si", "Zr", "Rh", "Rh", "Si", "Si", "Zr", "Zr", "Zr", "Zr", "Rh", "Rh", "Si", "Si", "Si", "Si", "Si", "Si", "Si", "Si", "Si", "Si", "Si", "Si", "Si", "Si", "Si", "Si", "Si", "Si", "Si", "Si", "Si", "Si", "Si", "Si", "Si", "Si", "Si", "Si", "Si", "Si", "Si", "Si", "Si", "Si", "Si", "Si", "Si", "Si", "Si", "Si", "Si", "Si", "Si", "Si", "Si", "Si", "Si", "Si", "Si", "Si", "Si", "Si", "Si", "Si", "Si", "Si", "Si", "Si", "Si", "Si", "Si", "Si", "Si", "Si", "Si", "Si", "Si", "Si", "Si", "Si", "Si", "Si", "Si", "Si", "Si", "Si", "Si", "Si", "Si", "Si", "Si", "Si", "Si", "Si", "Si", "Si", "Si", "Si", "Si", "Si", "Si", "Si", "Si", "Si", "Si", "Si", "Si", "Si", "Zr", "Zr", "Si", "Si", "Si", "Si", "Si", "Si", "Rh", "Si", "Si", "Si", "Rh", "Si", "Rh", "Rh", "Rh", "Zr", "Zr", "Si", "Zr", "Si", "Zr", "Si", "Zr", "Zr", "Zr", "Rh", "Rh", "Zr", "Zr", "Zr", "Rh", "Zr", "Rh", "Zr", "Zr", "Zr", "Zr", "Rh", "Rh", "Rh", "Rh", "Zr", "Zr", "Zr", "Zr", "Zr", "Zr", "Zr", "Zr", "Rh", "Rh", "Rh", "Rh", "Zr", "Zr", "Zr", "Zr", "Zr", "Zr", "Zr", "Zr"], "cartesian_positions_angstrom": [[-3.611, 5.338, -17.823], [-2.978, -1.513, -17.533], [-6.267, -5.047, -17.64], [-7.016, 2.328, -17.492], [-4.081, 2.601, -17.317], [-7.462, -0.535, -17.28], [-5.708, -2.601, -17.022], [-0.377, -0.094, -16.603], [-5.44, 5.262, -15.981], [-2.163, 4.616, -15.769], [-3.212, 7.137, -15.855], [-2.166, 1.725, -15.693], [-7.597, -4.072, -15.447], [-4.996, 0.145, -15.256], [-6.009, 2.567, -15.089], [-7.287, -1.574, -15.04], [-7.804, 4.152, -15.119], [-3.765, -2.264, -15.012], [-8.429, 1.074, -14.77], [-1.701, -1.016, -14.367], [-4.059, 3.156, -13.947], [-2.866, 1.045, -13.518], [-6.026, 4.452, -13.453], [-5.731, -3.276, -13.385], [-3.888, 6.268, -13.307], [-7.617, -6.138, -13.281], [-1.425, 3.448, -13.134], [-7.829, -0.732, -12.901], [-3.91, -1.074, -12.853], [-1.819, -1.153, -11.769], [-7.721, 2.203, -11.682], [-3.807, 2.462, -11.565], [-5.832, -1.066, -11.504], [-1.903, 5.552, -11.323], [-5.83, 5.581, -11.311], [-7.631, -4.397, -11.198], [-3.835, 0.179, -10.797], [-5.834, 3.313, -10.646], [-7.707, 0.141, -10.578], [-9.612, 3.257, -10.586], [-3.799, 6.725, -10.592], [-1.925, 3.382, -10.435], [-5.762, -3.218, -10.47], [-3.842, -0.004, -8.391], [-5.788, 3.28, -8.278], [-7.666, -0.006, -8.24], [-1.936, 9.972, -8.24], [-3.845, 6.661, -8.238], [-1.928, 3.316, -8.136], [-5.737, -3.335, -8.153], [-5.736, 1.082, -7.467], [-1.948, 1.071, -7.467], [-3.823, -2.184, -7.466], [-3.885, 4.426, -7.467], [-1.907, 7.752, -7.462], [-7.685, 4.409, -7.465], [-7.68, -2.221, -7.446], [-7.693, -2.221, -5.104], [-1.923, 7.773, -5.104], [-5.77, 1.11, -5.104], [-7.693, 4.442, -5.104], [-1.923, 1.11, -5.104], [-3.846, 4.442, -5.104], [-3.846, -2.221, -5.104], [-5.77, -1.11, -4.318], [-7.693, 2.221, -4.318], [-3.846, 2.221, -4.318], [-5.77, 5.552, -4.318], [-7.693, -4.442, -4.318], [-1.923, 5.552, -4.318], [-1.923, -1.11, -4.318], [-5.77, -1.11, -1.963], [-7.693, 2.221, -1.963], [-3.846, 2.221, -1.963], [-5.77, 5.552, -1.963], [-7.693, -4.442, -1.963], [-1.923, 5.552, -1.963], [-1.923, -1.11, -1.963], [-3.846, 0.0, -1.178], [-5.77, 3.331, -1.178], [-1.923, 3.331, -1.178], [-3.846, 6.662, -1.178], [-5.77, -3.331, -1.178], [-7.693, 0.0, -1.178], [-1.923, 9.993, -1.178], [-3.846, 0.0, 1.178], [-5.77, 3.331, 1.178], [-1.923, 3.331, 1.178], [-3.846, 6.662, 1.178], [-5.77, -3.331, 1.178], [-7.693, 0.0, 1.178], [-1.923, 9.993, 1.178], [-1.923, 1.11, 1.963], [-3.846, 4.442, 1.963], [-7.693, -2.221, 1.963], [-1.923, 7.773, 1.963], [-3.846, -2.221, 1.963], [-5.77, 1.11, 1.963], [-7.693, 4.442, 1.963], [-1.923, 1.11, 4.318], [-3.846, 4.442, 4.318], [-7.693, -2.221, 4.318], [-1.923, 7.773, 4.318], [-3.846, -2.221, 4.318], [-5.77, 1.11, 4.318], [-7.693, 4.442, 4.318], [-7.693, -4.442, 5.104], [-1.923, 5.552, 5.104], [-5.77, -1.11, 5.104], [-7.693, 2.221, 5.104], [-1.923, -1.11, 5.104], [-3.846, 2.221, 5.104], [-5.77, 5.552, 5.104], [-5.74, -1.101, 7.377], [-1.884, 5.528, 7.408], [-5.826, 5.494, 7.457], [-7.667, -4.442, 7.485], [-1.913, -1.191, 7.492], [-7.598, 2.244, 7.507], [-3.852, 2.256, 7.532], [-5.761, -3.267, 8.24], [-3.844, -0.026, 8.222], [-7.662, -0.051, 8.24], [-3.85, 6.458, 8.258], [-1.868, 3.358, 8.284], [-1.906, 9.962, 8.313], [-5.722, 3.376, 8.51], [-7.73, 2.04, 10.335], [-3.728, 8.244, 10.41], [-5.722, -2.43, 10.475], [-1.674, 4.29, 10.484], [-4.272, -0.475, 10.473], [-3.826, 5.365, 10.554], [-7.52, -0.772, 10.539], [-0.124, 0.51, 10.625], [-5.64, 3.678, 10.893], [-4.386, 1.709, 11.256], [-6.017, 5.984, 11.253], [-1.072, 2.346, 11.849], [-2.38, 0.475, 11.809], [-2.028, 6.659, 11.805], [-6.396, -4.522, 11.793], [-7.58, 0.527, 12.671], [-4.315, 6.624, 12.782], [-3.181, 3.807, 12.832], [-7.66, -2.147, 12.845], [-5.941, 2.274, 12.96], [-9.102, 2.893, 13.07], [-4.923, -2.773, 13.193], [-4.765, -0.109, 13.519], [-2.017, -1.064, 13.698], [-6.347, 4.697, 13.847], [-1.337, 1.656, 14.538], [-2.056, 6.668, 14.559], [-4.015, 5.084, 15.415], [-7.362, -0.861, 15.393], [-7.188, 1.82, 15.378], [-4.357, 2.473, 15.473], [-3.377, -2.648, 15.55], [-8.541, 4.171, 15.582], [-6.257, -3.279, 15.518], [-3.166, 0.078, 15.684], [-2.653, 9.05, 16.353], [-1.632, 4.095, 16.34], [-5.32, -0.304, 17.185], [-6.261, 4.575, 17.101], [-7.128, -2.1, 17.985], [-8.164, 2.879, 18.038], [-2.962, -1.295, 18.15], [-3.865, 3.816, 18.018], [-8.391, 0.264, 17.93], [-7.544, -4.759, 18.123], [-2.685, 1.43, 18.102], [-3.55, 6.379, 18.074], [-5.748, 2.09, 19.005], [-4.793, -3.027, 18.922], [-2.687, 9.092, 19.742], [-1.62, 4.385, 19.786], [-4.573, 7.398, 20.686], [-3.514, 2.644, 20.583], [-8.079, 1.465, 20.619], [-6.927, -3.262, 20.548], [-3.809, -0.074, 20.692], [-4.832, 4.824, 20.729], [-7.754, 4.134, 20.5], [-6.595, -0.592, 20.537], [-1.143, 1.67, 21.439], [-2.287, 6.59, 21.811], [-5.864, 2.322, 22.368], [-4.789, -2.886, 22.345]]}}, {"contact_face": "(100)", "contact_strains_percent": [2.6, 1.9], "area_angstrom2": 76.9, "formula": "Rh21Si94Zr34", "electron_barrier_eV": 0.48, "hole_barrier_eV": 0.64, "interface_energy_J_per_m2": -0.4, "rough_electron_barriers_at_the_semiconductors_upper_and_lower_faces_from_the_field_in_its_middle_eV": [0.26, 0.71], "k_mesh": [4, 2, 1], "largest_force_eV_per_angstrom": 0.028, "relaxation_settled": true, "thickest_mixed_layer_angstrom": 2.6, "contact_atoms": 55, "contact_atoms_over_3.6_angstrom_from_the_semiconductors": 28, "structure_from_the_learned_potential": {"lattice_angstrom": [[0.0, 6.662, 0.0], [-11.539, 0.0, 0.0], [-1.701, 1.632, 37.507]], "species": ["Rh", "Rh", "Rh", "Rh", "Zr", "Zr", "Zr", "Zr", "Zr", "Zr", "Zr", "Zr", "Si", "Rh", "Rh", "Si", "Si", "Rh", "Si", "Si", "Si", "Rh", "Si", "Si", "Si", "Zr", "Si", "Si", "Si", "Si", "Si", "Si", "Si", "Si", "Si", "Si", "Si", "Si", "Si", "Si", "Si", "Si", "Si", "Si", "Si", "Si", "Si", "Si", "Si", "Si", "Si", "Si", "Si", "Si", "Si", "Si", "Si", "Si", "Si", "Si", "Si", "Si", "Si", "Si", "Si", "Si", "Si", "Si", "Si", "Si", "Si", "Si", "Si", "Si", "Si", "Si", "Si", "Si", "Si", "Si", "Si", "Si", "Si", "Si", "Si", "Si", "Si", "Si", "Si", "Si", "Si", "Si", "Si", "Si", "Si", "Si", "Si", "Si", "Si", "Si", "Zr", "Si", "Si", "Si", "Si", "Si", "Si", "Rh", "Si", "Si", "Rh", "Si", "Rh", "Si", "Rh", "Rh", "Si", "Zr", "Zr", "Zr", "Zr", "Zr", "Zr", "Zr", "Zr", "Rh", "Rh", "Rh", "Rh", "Zr", "Zr", "Zr", "Zr", "Zr", "Zr", "Zr", "Zr", "Rh", "Rh", "Rh", "Rh", "Zr", "Zr", "Zr", "Zr", "Zr", "Zr", "Zr", "Zr"], "cartesian_positions_angstrom": [[-10.063, 3.696, -15.669], [-7.198, 3.738, -15.581], [-1.436, 3.747, -15.54], [-4.307, 3.832, -15.462], [-11.324, 5.843, -14.741], [-5.753, 6.027, -14.492], [-8.707, 1.538, -14.506], [-2.95, 1.76, -14.345], [-8.671, 4.926, -13.339], [-5.909, 2.936, -13.246], [-2.643, 4.862, -13.019], [0.1, 2.858, -13.217], [-1.045, 0.489, -12.914], [-4.449, 0.388, -12.308], [-7.296, 0.712, -12.195], [-8.791, 2.561, -12.004], [-6.185, 5.296, -11.912], [-10.119, 0.446, -11.937], [-0.054, 5.234, -11.972], [-3.518, 2.532, -11.675], [-1.488, 3.518, -10.741], [-9.856, 4.242, -10.726], [-5.702, 1.398, -10.598], [-3.816, 5.661, -10.511], [-8.363, 6.085, -10.497], [-1.632, 0.762, -10.397], [-5.252, 3.771, -10.398], [-10.821, 2.101, -10.36], [-9.651, 3.4, -8.39], [-5.79, 1.084, -7.57], [-3.816, 6.626, -8.29], [-1.862, 3.388, -8.331], [-11.537, 0.02, -8.304], [-7.769, 6.626, -8.265], [-5.774, 3.375, -8.15], [-11.517, 4.475, -7.451], [-9.649, 1.167, -7.481], [-1.902, 1.147, -7.473], [-7.736, 4.441, -7.433], [-3.796, 4.434, -7.426], [-5.77, 1.11, -5.104], [-7.693, 4.442, -5.104], [-1.923, 1.11, -5.104], [-3.846, 4.442, -5.104], [-9.616, 1.11, -5.104], [0.0, 4.442, -5.104], [-3.846, 2.221, -4.318], [-5.77, 5.552, -4.318], [0.0, 2.221, -4.318], [-1.923, 5.552, -4.318], [-7.693, 2.221, -4.318], [-9.616, 5.552, -4.318], [-3.846, 2.221, -1.963], [-5.77, 5.552, -1.963], [0.0, 2.221, -1.963], [-1.923, 5.552, -1.963], [-7.693, 2.221, -1.963], [-9.616, 5.552, -1.963], [-1.923, 3.331, -1.178], [-3.846, 6.662, -1.178], [-9.616, 3.331, -1.178], [0.0, 6.662, -1.178], [-5.77, 3.331, -1.178], [-7.693, 6.662, -1.178], [-1.923, 3.331, 1.178], [-3.846, 6.662, 1.178], [-9.616, 3.331, 1.178], [0.0, 6.662, 1.178], [-5.77, 3.331, 1.178], [-7.693, 6.662, 1.178], [0.0, 4.442, 1.963], [-1.923, 1.11, 1.963], [-7.693, 4.442, 1.963], [-9.616, 1.11, 1.963], [-3.846, 4.442, 1.963], [-5.77, 1.11, 1.963], [0.0, 4.442, 4.318], [-1.923, 1.11, 4.318], [-7.693, 4.442, 4.318], [-9.616, 1.11, 4.318], [-3.846, 4.442, 4.318], [-5.77, 1.11, 4.318], [-9.616, 5.552, 5.104], [0.0, 2.221, 5.104], [-5.77, 5.552, 5.104], [-7.693, 2.221, 5.104], [-1.923, 5.552, 5.104], [-3.846, 2.221, 5.104], [-11.523, 2.182, 7.405], [-3.876, 2.238, 7.42], [-1.925, 5.514, 7.43], [-5.802, 5.555, 7.513], [-9.618, 5.55, 7.505], [-7.708, 2.249, 7.53], [-1.912, 3.263, 8.12], [-3.81, 0.032, 8.208], [-0.032, 6.641, 8.218], [-9.677, 3.336, 8.291], [-5.742, 3.304, 8.369], [-7.737, 0.048, 8.403], [-5.629, 5.609, 10.286], [-1.786, 2.767, 10.364], [-3.014, 0.218, 10.443], [-0.617, 0.083, 10.48], [-10.123, 3.324, 10.612], [-5.06, 3.068, 10.71], [-7.764, 0.634, 10.755], [-8.63, 5.09, 11.108], [-3.072, 4.499, 11.525], [-0.57, 4.505, 11.504], [-0.145, 1.986, 11.909], [-6.957, 3.858, 12.081], [-3.283, 2.038, 12.035], [-10.013, 0.144, 12.049], [-8.818, 2.219, 12.216], [-6.092, 1.625, 12.244], [-4.437, 6.574, 12.414], [-1.623, 6.398, 13.256], [-7.38, 6.228, 13.514], [-10.196, 4.381, 13.491], [-4.714, 4.197, 13.664], [-1.655, 3.227, 14.144], [-10.342, 1.0, 14.56], [-7.423, 2.957, 14.655], [-4.493, 0.986, 14.765], [-0.228, 5.371, 15.575], [-3.06, 5.337, 15.642], [-8.863, 5.342, 15.696], [-5.99, 5.389, 15.824], [-7.439, 0.856, 16.762], [-1.631, 1.017, 16.521], [-4.586, 3.162, 16.782], [-10.355, 3.148, 16.642], [-4.46, 6.553, 17.798], [-10.384, 6.538, 17.68], [-7.479, 4.17, 17.775], [-1.681, 4.25, 17.595], [-5.981, 2.016, 18.91], [-0.242, 2.054, 18.813], [-8.876, 2.026, 18.838], [-3.096, 2.051, 18.837], [-10.324, 4.24, 19.798], [-4.58, 4.3, 19.913], [-7.373, 6.467, 19.885], [-1.684, 6.481, 19.741], [-7.43, 3.248, 20.946], [-1.712, 3.226, 20.869], [-10.274, 0.905, 20.888], [-4.534, 0.968, 21.049]]}, "structure_relaxed_in_r2scan": {"lattice_angstrom": [[0.0, 6.662, 0.0], [-11.539, 0.0, 0.0], [-1.749, 1.616, 37.477]], "species": ["Rh", "Rh", "Rh", "Rh", "Zr", "Zr", "Zr", "Zr", "Zr", "Zr", "Zr", "Zr", "Si", "Rh", "Rh", "Si", "Si", "Rh", "Si", "Si", "Si", "Rh", "Si", "Si", "Si", "Zr", "Si", "Si", "Si", "Si", "Si", "Si", "Si", "Si", "Si", "Si", "Si", "Si", "Si", "Si", "Si", "Si", "Si", "Si", "Si", "Si", "Si", "Si", "Si", "Si", "Si", "Si", "Si", "Si", "Si", "Si", "Si", "Si", "Si", "Si", "Si", "Si", "Si", "Si", "Si", "Si", "Si", "Si", "Si", "Si", "Si", "Si", "Si", "Si", "Si", "Si", "Si", "Si", "Si", "Si", "Si", "Si", "Si", "Si", "Si", "Si", "Si", "Si", "Si", "Si", "Si", "Si", "Si", "Si", "Si", "Si", "Si", "Si", "Si", "Si", "Zr", "Si", "Si", "Si", "Si", "Si", "Si", "Rh", "Si", "Si", "Rh", "Si", "Rh", "Si", "Rh", "Rh", "Si", "Zr", "Zr", "Zr", "Zr", "Zr", "Zr", "Zr", "Zr", "Rh", "Rh", "Rh", "Rh", "Zr", "Zr", "Zr", "Zr", "Zr", "Zr", "Zr", "Zr", "Rh", "Rh", "Rh", "Rh", "Zr", "Zr", "Zr", "Zr", "Zr", "Zr", "Zr", "Zr"], "cartesian_positions_angstrom": [[-10.037, 3.687, -15.59], [-7.157, 3.84, -15.543], [-1.39, 3.792, -15.472], [-4.263, 3.865, -15.424], [-11.237, 5.897, -14.755], [-5.671, 6.076, -14.55], [-8.658, 1.603, -14.504], [-2.915, 1.79, -14.355], [-8.599, 4.961, -13.321], [-5.863, 2.947, -13.26], [-2.573, 4.931, -13.042], [0.148, 2.931, -13.174], [-0.96, 0.563, -12.99], [-4.394, 0.41, -12.29], [-7.234, 0.698, -12.203], [-8.748, 2.599, -11.977], [-6.066, 5.322, -11.94], [-10.043, 0.496, -11.913], [-0.046, 5.326, -11.944], [-3.509, 2.568, -11.644], [-1.467, 3.603, -10.75], [-9.833, 4.331, -10.752], [-5.673, 1.382, -10.586], [-3.698, 5.629, -10.524], [-8.342, 6.15, -10.474], [-1.533, 0.807, -10.438], [-5.217, 3.784, -10.395], [-10.764, 2.194, -10.379], [-9.645, 3.417, -8.399], [-5.745, 1.092, -7.564], [-3.777, 6.611, -8.294], [-1.836, 3.375, -8.342], [-11.522, 0.015, -8.312], [-7.743, 6.658, -8.248], [-5.743, 3.387, -8.145], [-11.513, 4.487, -7.446], [-9.65, 1.177, -7.473], [-1.862, 1.13, -7.463], [-7.724, 4.448, -7.45], [-3.763, 4.428, -7.422], [-5.77, 1.11, -5.104], [-7.693, 4.442, -5.104], [-1.923, 1.11, -5.104], [-3.846, 4.442, -5.104], [-9.616, 1.11, -5.104], [0.0, 4.442, -5.104], [-3.846, 2.221, -4.318], [-5.77, 5.552, -4.318], [0.0, 2.221, -4.318], [-1.923, 5.552, -4.318], [-7.693, 2.221, -4.318], [-9.616, 5.552, -4.318], [-3.846, 2.221, -1.963], [-5.77, 5.552, -1.963], [0.0, 2.221, -1.963], [-1.923, 5.552, -1.963], [-7.693, 2.221, -1.963], [-9.616, 5.552, -1.963], [-1.923, 3.331, -1.178], [-3.846, 6.662, -1.178], [-9.616, 3.331, -1.178], [0.0, 6.662, -1.178], [-5.77, 3.331, -1.178], [-7.693, 6.662, -1.178], [-1.923, 3.331, 1.178], [-3.846, 6.662, 1.178], [-9.616, 3.331, 1.178], [0.0, 6.662, 1.178], [-5.77, 3.331, 1.178], [-7.693, 6.662, 1.178], [0.0, 4.442, 1.963], [-1.923, 1.11, 1.963], [-7.693, 4.442, 1.963], [-9.616, 1.11, 1.963], [-3.846, 4.442, 1.963], [-5.77, 1.11, 1.963], [0.0, 4.442, 4.318], [-1.923, 1.11, 4.318], [-7.693, 4.442, 4.318], [-9.616, 1.11, 4.318], [-3.846, 4.442, 4.318], [-5.77, 1.11, 4.318], [-9.616, 5.552, 5.104], [0.0, 2.221, 5.104], [-5.77, 5.552, 5.104], [-7.693, 2.221, 5.104], [-1.923, 5.552, 5.104], [-3.846, 2.221, 5.104], [-11.529, 2.173, 7.402], [-3.869, 2.231, 7.435], [-1.934, 5.516, 7.428], [-5.814, 5.552, 7.505], [-9.605, 5.54, 7.511], [-7.681, 2.233, 7.52], [-1.904, 3.267, 8.152], [-3.823, 0.018, 8.218], [-0.029, 6.628, 8.208], [-9.66, 3.305, 8.266], [-5.733, 3.31, 8.402], [-7.736, 0.044, 8.425], [-5.686, 5.636, 10.329], [-1.748, 2.897, 10.42], [-3.007, 0.191, 10.452], [-0.62, 0.117, 10.473], [-10.055, 3.192, 10.583], [-5.1, 3.078, 10.762], [-7.834, 0.657, 10.789], [-8.743, 5.092, 11.112], [-3.09, 4.594, 11.54], [-0.502, 4.606, 11.553], [-0.127, 1.998, 11.906], [-7.048, 3.877, 12.109], [-3.27, 2.054, 11.997], [-10.046, 0.113, 12.152], [-8.844, 2.203, 12.283], [-6.105, 1.65, 12.314], [-4.466, 6.594, 12.454], [-1.668, 6.408, 13.329], [-7.41, 6.269, 13.546], [-10.203, 4.355, 13.561], [-4.751, 4.17, 13.623], [-1.702, 3.193, 14.226], [-10.374, 1.004, 14.646], [-7.46, 2.988, 14.741], [-4.524, 0.965, 14.853], [-0.245, 5.351, 15.58], [-3.077, 5.335, 15.619], [-8.872, 5.348, 15.726], [-6.003, 5.4, 15.787], [-7.421, 0.84, 16.837], [-1.638, 1.011, 16.584], [-4.521, 3.228, 16.801], [-10.337, 3.208, 16.724], [-4.474, 6.542, 17.818], [-10.367, 6.556, 17.704], [-7.422, 4.221, 17.775], [-1.659, 4.322, 17.613], [-5.96, 2.062, 18.876], [-0.244, 2.116, 18.776], [-8.873, 2.057, 18.825], [-3.085, 2.082, 18.807], [-10.354, 4.257, 19.844], [-4.558, 4.335, 19.933], [-7.401, 6.531, 19.903], [-1.67, 6.478, 19.771], [-7.447, 3.279, 20.893], [-1.735, 3.216, 20.85], [-10.305, 0.948, 20.867], [-4.505, 1.004, 20.994]]}}, {"contact_face": "(101)", "contact_strains_percent": [4.2, 2.6], "area_angstrom2": 89.7, "formula": "Rh25Si110Zr50", "electron_barrier_eV": 0.29, "hole_barrier_eV": 0.83, "interface_energy_J_per_m2": -0.25, "depth_of_the_deepest_atom_whose_bonding_differs_from_the_bulks_angstrom": 4.0, "k_mesh": [4, 2, 1], "largest_force_eV_per_angstrom": 0.104, "relaxation_settled": true, "thickest_mixed_layer_angstrom": 2.9, "contact_atoms": 75, "contact_atoms_over_3.6_angstrom_from_the_semiconductors": 46, "structure_from_the_learned_potential": {"lattice_angstrom": [[0.0, 6.662, 0.0], [-13.463, -3.331, 0.0], [-0.496, 3.237, 40.167]], "species": ["Zr", "Zr", "Zr", "Rh", "Rh", "Rh", "Zr", "Zr", "Zr", "Zr", "Zr", "Rh", "Rh", "Zr", "Zr", "Rh", "Zr", "Zr", "Si", "Si", "Si", "Si", "Si", "Si", "Si", "Si", "Si", "Si", "Si", "Si", "Zr", "Zr", "Si", "Si", "Si", "Si", "Si", "Si", "Si", "Si", "Si", "Si", "Si", "Si", "Si", "Si", "Si", "Si", "Si", "Si", "Si", "Si", "Si", "Si", "Si", "Si", "Si", "Si", "Si", "Si", "Si", "Si", "Si", "Si", "Si", "Si", "Si", "Si", "Si", "Si", "Si", "Si", "Si", "Si", "Si", "Si", "Si", "Si", "Si", "Si", "Si", "Si", "Si", "Si", "Si", "Si", "Si", "Si", "Si", "Si", "Si", "Si", "Si", "Si", "Si", "Si", "Si", "Si", "Si", "Si", "Si", "Si", "Si", "Si", "Si", "Si", "Si", "Si", "Si", "Si", "Si", "Si", "Si", "Si", "Si", "Si", "Zr", "Si", "Si", "Si", "Si", "Si", "Si", "Si", "Si", "Rh", "Si", "Si", "Si", "Si", "Rh", "Zr", "Rh", "Rh", "Zr", "Si", "Zr", "Si", "Zr", "Zr", "Zr", "Zr", "Zr", "Rh", "Rh", "Rh", "Zr", "Zr", "Zr", "Zr", "Zr", "Zr", "Rh", "Rh", "Rh", "Zr", "Zr", "Zr", "Zr", "Zr", "Zr", "Rh", "Rh", "Rh", "Zr", "Zr", "Zr", "Zr", "Zr", "Zr", "Rh", "Rh", "Rh", "Zr", "Zr", "Zr", "Zr", "Zr", "Zr", "Rh", "Rh", "Rh", "Zr", "Zr", "Zr"], "cartesian_positions_angstrom": [[-13.372, -0.941, -15.522], [-4.244, 5.531, -15.364], [-8.706, 2.224, -15.296], [-11.365, 3.318, -15.237], [-6.888, 0.035, -15.108], [-2.493, 3.381, -15.019], [-9.539, -1.121, -14.93], [-0.722, 5.675, -14.901], [-5.034, 2.239, -14.732], [-11.359, 1.096, -13.546], [-7.014, 4.36, -13.275], [-5.008, -0.079, -13.051], [-0.546, 3.435, -13.006], [-12.252, -2.17, -13.008], [-2.207, 1.156, -12.797], [-9.712, 3.256, -12.707], [-7.636, 0.974, -12.547], [-3.234, 4.394, -12.495], [-9.732, -0.897, -12.34], [-0.543, 5.71, -12.258], [-4.747, 2.076, -12.028], [-11.79, 2.474, -11.274], [-5.815, -1.06, -11.079], [-12.54, -0.053, -11.048], [-3.715, -0.011, -10.78], [-8.366, 3.255, -10.783], [-1.464, 2.977, -10.683], [-0.253, 0.809, -10.597], [-5.988, 3.325, -10.563], [-8.093, -0.872, -10.458], [-9.898, 1.061, -10.198], [-10.838, -2.074, -10.101], [-3.835, 0.028, -8.37], [-1.914, 3.337, -8.355], [-0.029, 0.057, -8.325], [-11.572, -0.022, -8.248], [-5.764, 3.308, -8.223], [-7.742, -0.056, -8.218], [-9.548, 3.224, -8.187], [-0.028, 4.464, -7.522], [-3.822, 4.463, -7.528], [-5.774, 1.074, -7.498], [-1.943, 1.149, -7.471], [-7.678, 4.394, -7.413], [-11.546, -2.261, -7.424], [-9.652, 1.026, -7.386], [-7.693, 4.442, -5.104], [-3.846, 4.442, -5.104], [-5.77, 1.11, -5.104], [0.0, 4.442, -5.104], [-1.923, 1.11, -5.104], [-9.616, 1.11, -5.104], [-11.539, -2.221, -5.104], [-5.77, -1.11, -4.318], [-1.923, 5.552, -4.318], [-3.846, 2.221, -4.318], [-11.539, 2.221, -4.318], [0.0, 2.221, -4.318], [-7.693, 2.221, -4.318], [-9.616, -1.11, -4.318], [-5.77, -1.11, -1.963], [-1.923, 5.552, -1.963], [-3.846, 2.221, -1.963], [-11.539, 2.221, -1.963], [0.0, 2.221, -1.963], [-7.693, 2.221, -1.963], [-9.616, -1.11, -1.963], [-3.846, 0.0, -1.178], [0.0, 6.662, -1.178], [-1.923, 3.331, -1.178], [-9.616, 3.331, -1.178], [-11.539, 0.0, -1.178], [-5.77, 3.331, -1.178], [-7.693, 0.0, -1.178], [-3.846, 0.0, 1.178], [0.0, 6.662, 1.178], [-1.923, 3.331, 1.178], [-9.616, 3.331, 1.178], [-11.539, 0.0, 1.178], [-5.77, 3.331, 1.178], [-7.693, 0.0, 1.178], [-1.923, 1.11, 1.963], [-11.539, -2.221, 1.963], [0.0, 4.442, 1.963], [-7.693, 4.442, 1.963], [-9.616, 1.11, 1.963], [-3.846, 4.442, 1.963], [-5.77, 1.11, 1.963], [-1.923, 1.11, 4.318], [-11.539, -2.221, 4.318], [0.0, 4.442, 4.318], [-7.693, 4.442, 4.318], [-9.616, 1.11, 4.318], [-3.846, 4.442, 4.318], [-5.77, 1.11, 4.318], [0.0, 2.221, 5.104], [-9.616, -1.11, 5.104], [-11.539, 2.221, 5.104], [-5.77, -1.11, 5.104], [-7.693, 2.221, 5.104], [-1.923, 5.552, 5.104], [-3.846, 2.221, 5.104], [-1.972, 5.535, 7.436], [-7.671, 2.237, 7.432], [-3.863, 2.277, 7.442], [-13.476, -1.078, 7.456], [-11.569, 2.144, 7.476], [-9.671, -1.082, 7.493], [-5.732, -1.115, 7.496], [-0.041, 0.007, 8.047], [-9.635, 3.25, 8.214], [-3.82, 0.074, 8.234], [-7.623, 0.041, 8.286], [-5.808, 3.322, 8.389], [-1.93, 3.35, 8.36], [-11.671, 0.002, 8.539], [-9.473, -1.195, 10.134], [-0.174, 6.438, 10.319], [-7.051, 4.252, 10.411], [-8.959, 2.816, 10.427], [-0.443, 4.179, 10.489], [-3.669, 0.458, 10.563], [-5.481, 1.974, 10.611], [-7.287, 0.322, 10.686], [-2.683, 3.088, 10.666], [-11.915, -0.234, 10.976], [-11.581, -2.673, 10.989], [-1.55, 0.951, 11.724], [-9.97, 1.113, 11.81], [-5.365, 4.308, 12.03], [-5.38, 0.018, 12.301], [-2.798, 5.342, 12.419], [-1.004, 3.105, 12.496], [-9.908, 3.423, 12.584], [-7.24, 2.42, 12.579], [-10.564, -0.855, 12.94], [-12.695, 2.053, 12.916], [-12.714, -1.784, 12.916], [-7.908, -0.991, 13.048], [-3.834, 2.191, 13.082], [-1.196, 0.796, 14.528], [-9.826, 1.182, 14.6], [-5.416, 4.377, 14.645], [-12.56, -0.126, 14.67], [-3.737, -0.09, 14.823], [-8.191, 3.398, 14.944], [-1.783, 4.198, 15.099], [-6.293, 1.071, 15.138], [-10.827, -2.321, 15.198], [-12.616, 2.077, 16.451], [-3.615, 2.139, 16.533], [-8.046, -1.094, 16.512], [-10.738, -0.061, 16.894], [-1.789, -0.152, 16.916], [-6.266, 3.299, 16.996], [-13.412, -1.168, 17.122], [-4.365, 5.499, 17.313], [-8.842, 2.196, 17.328], [-10.661, -2.243, 18.554], [-1.627, 4.33, 18.551], [-6.119, 1.042, 18.584], [-8.797, -0.075, 18.954], [-13.243, 3.276, 18.865], [-4.304, 3.264, 18.975], [-11.439, 1.073, 19.249], [-2.448, 1.062, 19.279], [-6.934, 4.416, 19.326], [-13.195, -1.157, 20.55], [-4.171, 5.518, 20.624], [-8.666, 2.148, 20.639], [-11.301, 3.303, 20.92], [-2.37, 3.297, 20.982], [-6.844, -0.043, 21.01], [-0.538, 5.539, 21.282], [-4.986, 2.167, 21.352], [-9.471, -1.136, 21.35], [-11.283, 1.094, 22.568], [-2.259, 1.035, 22.62], [-6.717, 4.389, 22.69], [-9.336, 3.319, 22.962], [-0.392, 3.29, 22.943], [-4.889, -0.064, 23.032], [-11.987, -2.247, 23.307], [-3.048, 4.423, 23.378], [-7.495, 1.033, 23.445]]}, "structure_relaxed_in_r2scan": {"lattice_angstrom": [[0.0, 6.662, 0.0], [-13.463, -3.331, 0.0], [-0.44, 3.252, 40.133]], "species": ["Zr", "Zr", "Zr", "Rh", "Rh", "Rh", "Zr", "Zr", "Zr", "Zr", "Zr", "Rh", "Rh", "Zr", "Zr", "Rh", "Zr", "Zr", "Si", "Si", "Si", "Si", "Si", "Si", "Si", "Si", "Si", "Si", "Si", "Si", "Zr", "Zr", "Si", "Si", "Si", "Si", "Si", "Si", "Si", "Si", "Si", "Si", "Si", "Si", "Si", "Si", "Si", "Si", "Si", "Si", "Si", "Si", "Si", "Si", "Si", "Si", "Si", "Si", "Si", "Si", "Si", "Si", "Si", "Si", "Si", "Si", "Si", "Si", "Si", "Si", "Si", "Si", "Si", "Si", "Si", "Si", "Si", "Si", "Si", "Si", "Si", "Si", "Si", "Si", "Si", "Si", "Si", "Si", "Si", "Si", "Si", "Si", "Si", "Si", "Si", "Si", "Si", "Si", "Si", "Si", "Si", "Si", "Si", "Si", "Si", "Si", "Si", "Si", "Si", "Si", "Si", "Si", "Si", "Si", "Si", "Si", "Zr", "Si", "Si", "Si", "Si", "Si", "Si", "Si", "Si", "Rh", "Si", "Si", "Si", "Si", "Rh", "Zr", "Rh", "Rh", "Zr", "Si", "Zr", "Si", "Zr", "Zr", "Zr", "Zr", "Zr", "Rh", "Rh", "Rh", "Zr", "Zr", "Zr", "Zr", "Zr", "Zr", "Rh", "Rh", "Rh", "Zr", "Zr", "Zr", "Zr", "Zr", "Zr", "Rh", "Rh", "Rh", "Zr", "Zr", "Zr", "Zr", "Zr", "Zr", "Rh", "Rh", "Rh", "Zr", "Zr", "Zr", "Zr", "Zr", "Zr", "Rh", "Rh", "Rh", "Zr", "Zr", "Zr"], "cartesian_positions_angstrom": [[-13.323, -0.967, -15.497], [-4.292, 5.482, -15.341], [-8.722, 2.21, -15.302], [-11.383, 3.277, -15.177], [-6.929, -0.001, -15.068], [-2.475, 3.33, -14.984], [-9.527, -1.139, -14.892], [-0.686, 5.666, -14.854], [-5.059, 2.211, -14.742], [-11.297, 1.063, -13.471], [-6.909, 4.287, -13.31], [-4.965, -0.028, -13.041], [-0.448, 3.386, -13.03], [-12.192, -2.219, -12.954], [-2.127, 1.144, -12.806], [-9.673, 3.234, -12.674], [-7.636, 0.904, -12.549], [-3.157, 4.43, -12.538], [-9.701, -0.926, -12.288], [-0.553, 5.66, -12.204], [-4.689, 2.12, -12.041], [-11.879, 2.418, -11.148], [-5.835, -1.016, -11.098], [-12.522, -0.068, -11.005], [-3.708, -0.009, -10.773], [-8.315, 3.23, -10.76], [-1.464, 3.065, -10.706], [-0.255, 0.85, -10.614], [-5.952, 3.365, -10.58], [-8.1, -0.926, -10.401], [-9.874, 1.072, -10.208], [-10.867, -2.098, -10.08], [-3.841, 0.054, -8.373], [-1.922, 3.355, -8.361], [-0.031, 0.063, -8.345], [-11.587, -0.019, -8.276], [-5.777, 3.354, -8.231], [-7.769, -0.019, -8.228], [-9.56, 3.228, -8.169], [-0.027, 4.47, -7.52], [-3.829, 4.483, -7.524], [-5.786, 1.107, -7.51], [-1.943, 1.164, -7.47], [-7.702, 4.424, -7.416], [-11.551, -2.248, -7.411], [-9.689, 1.037, -7.379], [-7.693, 4.442, -5.104], [-3.846, 4.442, -5.104], [-5.77, 1.11, -5.104], [0.0, 4.442, -5.104], [-1.923, 1.11, -5.104], [-9.616, 1.11, -5.104], [-11.539, -2.221, -5.104], [-5.77, -1.11, -4.318], [-1.923, 5.552, -4.318], [-3.846, 2.221, -4.318], [-11.539, 2.221, -4.318], [0.0, 2.221, -4.318], [-7.693, 2.221, -4.318], [-9.616, -1.11, -4.318], [-5.77, -1.11, -1.963], [-1.923, 5.552, -1.963], [-3.846, 2.221, -1.963], [-11.539, 2.221, -1.963], [0.0, 2.221, -1.963], [-7.693, 2.221, -1.963], [-9.616, -1.11, -1.963], [-3.846, 0.0, -1.178], [0.0, 6.662, -1.178], [-1.923, 3.331, -1.178], [-9.616, 3.331, -1.178], [-11.539, 0.0, -1.178], [-5.77, 3.331, -1.178], [-7.693, 0.0, -1.178], [-3.846, 0.0, 1.178], [0.0, 6.662, 1.178], [-1.923, 3.331, 1.178], [-9.616, 3.331, 1.178], [-11.539, 0.0, 1.178], [-5.77, 3.331, 1.178], [-7.693, 0.0, 1.178], [-1.923, 1.11, 1.963], [-11.539, -2.221, 1.963], [0.0, 4.442, 1.963], [-7.693, 4.442, 1.963], [-9.616, 1.11, 1.963], [-3.846, 4.442, 1.963], [-5.77, 1.11, 1.963], [-1.923, 1.11, 4.318], [-11.539, -2.221, 4.318], [0.0, 4.442, 4.318], [-7.693, 4.442, 4.318], [-9.616, 1.11, 4.318], [-3.846, 4.442, 4.318], [-5.77, 1.11, 4.318], [0.0, 2.221, 5.104], [-9.616, -1.11, 5.104], [-11.539, 2.221, 5.104], [-5.77, -1.11, 5.104], [-7.693, 2.221, 5.104], [-1.923, 5.552, 5.104], [-3.846, 2.221, 5.104], [-1.995, 5.498, 7.455], [-7.697, 2.24, 7.43], [-3.881, 2.189, 7.416], [-13.464, -1.079, 7.469], [-11.584, 2.156, 7.476], [-9.719, -1.056, 7.497], [-5.765, -1.147, 7.462], [-0.065, -0.007, 8.057], [-9.661, 3.29, 8.213], [-3.875, -0.007, 8.261], [-7.62, 0.046, 8.268], [-5.78, 3.286, 8.299], [-1.982, 3.262, 8.281], [-11.666, 0.03, 8.552], [-9.343, -0.895, 10.187], [-0.17, 6.622, 10.362], [-7.146, 4.294, 10.521], [-9.142, 3.048, 10.47], [-0.351, 4.391, 10.752], [-4.283, 0.173, 10.607], [-5.548, 2.242, 10.463], [-6.797, 0.189, 10.692], [-2.427, 3.231, 10.624], [-11.852, -0.098, 10.984], [-11.558, -2.493, 10.939], [-1.591, 1.081, 11.772], [-10.04, 1.242, 11.942], [-5.412, 4.299, 12.061], [-5.462, -0.064, 12.807], [-2.814, 5.382, 12.402], [-0.909, 3.166, 12.655], [-10.026, 3.543, 12.663], [-7.394, 2.286, 12.461], [-10.626, -0.716, 13.057], [-12.645, 2.092, 13.096], [-12.679, -1.819, 12.992], [-7.948, -1.009, 13.116], [-3.865, 2.164, 12.765], [-1.188, 0.823, 14.585], [-9.807, 1.231, 14.706], [-5.366, 4.295, 14.679], [-12.557, -0.123, 14.781], [-3.674, -0.132, 14.91], [-8.104, 3.424, 14.933], [-1.822, 4.226, 15.147], [-6.294, 1.08, 15.177], [-10.828, -2.299, 15.281], [-12.59, 2.102, 16.508], [-3.598, 2.108, 16.577], [-8.033, -1.066, 16.564], [-10.742, -0.066, 16.958], [-1.753, -0.138, 16.964], [-6.223, 3.325, 16.979], [-13.404, -1.138, 17.197], [-4.362, 5.528, 17.335], [-8.812, 2.218, 17.331], [-10.624, -2.247, 18.601], [-1.62, 4.336, 18.587], [-6.103, 1.071, 18.608], [-8.767, -0.105, 18.967], [-13.229, 3.242, 18.924], [-4.263, 3.267, 18.984], [-11.404, 1.096, 19.292], [-2.417, 1.058, 19.322], [-6.905, 4.402, 19.358], [-13.165, -1.144, 20.592], [-4.142, 5.525, 20.645], [-8.624, 2.159, 20.626], [-11.265, 3.36, 20.957], [-2.334, 3.378, 21.012], [-6.786, -0.011, 21.002], [-0.496, 5.555, 21.317], [-4.939, 2.173, 21.348], [-9.425, -1.138, 21.379], [-11.222, 1.091, 22.582], [-2.248, 1.056, 22.666], [-6.686, 4.357, 22.688], [-9.296, 3.28, 22.977], [-0.339, 3.29, 22.963], [-4.823, -0.113, 23.02], [-11.938, -2.269, 23.336], [-3.001, 4.359, 23.429], [-7.453, 0.985, 23.43]]}}, {"contact_face": "(301)", "contact_strains_percent": [5.8, 2.6], "area_angstrom2": 64.1, "formula": "Rh14Si77Zr26", "electron_barrier_eV": 0.27, "hole_barrier_eV": 0.85, "interface_energy_J_per_m2": -0.49, "rough_electron_barriers_at_the_semiconductors_upper_and_lower_faces_from_the_field_in_its_middle_eV": [0.46, 0.08], "depth_of_the_deepest_atom_whose_bonding_differs_from_the_bulks_angstrom": 3.9, "k_mesh": [4, 4, 1], "largest_force_eV_per_angstrom": 0.058, "relaxation_settled": true, "thickest_mixed_layer_angstrom": 3.1, "contact_atoms": 40, "contact_atoms_over_3.6_angstrom_from_the_semiconductors": 17, "structure_from_the_learned_potential": {"lattice_angstrom": [[0.0, 6.662, 0.0], [-9.616, -3.331, 0.0], [2.338, -1.653, 35.306]], "species": ["Rh", "Zr", "Zr", "Rh", "Zr", "Zr", "Si", "Rh", "Zr", "Si", "Si", "Si", "Rh", "Si", "Si", "Si", "Si", "Zr", "Zr", "Si", "Si", "Si", "Si", "Si", "Si", "Si", "Si", "Si", "Si", "Si", "Si", "Si", "Si", "Si", "Si", "Si", "Si", "Si", "Si", "Si", "Si", "Si", "Si", "Si", "Si", "Si", "Si", "Si", "Si", "Si", "Si", "Si", "Si", "Si", "Si", "Si", "Si", "Si", "Si", "Si", "Si", "Si", "Si", "Si", "Si", "Si", "Si", "Si", "Si", "Si", "Si", "Si", "Si", "Si", "Si", "Si", "Si", "Si", "Si", "Zr", "Si", "Si", "Rh", "Si", "Si", "Rh", "Si", "Si", "Si", "Si", "Zr", "Si", "Zr", "Rh", "Zr", "Zr", "Rh", "Zr", "Zr", "Rh", "Zr", "Zr", "Rh", "Zr", "Zr", "Rh", "Zr", "Zr", "Rh", "Zr", "Zr", "Rh", "Zr", "Zr", "Rh", "Zr", "Zr"], "cartesian_positions_angstrom": [[-7.501, -0.85, -14.594], [-5.641, 3.486, -14.073], [-2.408, 4.705, -13.624], [-0.641, 2.543, -13.313], [-8.235, 1.585, -13.131], [-5.348, 0.21, -12.788], [-0.664, 0.181, -12.644], [-3.432, 2.448, -12.152], [-7.89, -1.735, -12.079], [-4.818, 4.402, -11.756], [-2.823, -0.102, -11.701], [-0.189, 3.818, -11.279], [-6.355, 2.7, -10.89], [-7.296, 0.528, -10.685], [-2.55, 4.179, -10.619], [-8.795, 2.79, -10.601], [-4.403, 1.194, -10.326], [-1.322, 1.585, -10.281], [-5.667, -1.227, -9.475], [-5.9, 3.045, -8.504], [-9.537, 3.273, -8.332], [-3.772, 0.14, -8.24], [-1.988, 3.437, -8.318], [-7.749, 0.025, -8.28], [-3.952, 4.372, -7.49], [-7.664, -2.252, -7.494], [-1.833, 1.152, -7.475], [-0.051, 4.44, -7.456], [-5.792, 1.019, -7.382], [-7.693, -2.221, -5.104], [-3.846, 4.442, -5.104], [-5.77, 1.11, -5.104], [0.0, 4.442, -5.104], [-1.923, 1.11, -5.104], [-5.77, -1.11, -4.318], [-1.923, 5.552, -4.318], [-3.846, 2.221, -4.318], [-7.693, 2.221, -4.318], [0.0, 2.221, -4.318], [-5.77, -1.11, -1.963], [-1.923, 5.552, -1.963], [-3.846, 2.221, -1.963], [-7.693, 2.221, -1.963], [0.0, 2.221, -1.963], [-3.846, 0.0, -1.178], [0.0, 6.662, -1.178], [-1.923, 3.331, -1.178], [-5.77, 3.331, -1.178], [-7.693, 0.0, -1.178], [-3.846, 0.0, 1.178], [0.0, 6.662, 1.178], [-1.923, 3.331, 1.178], [-5.77, 3.331, 1.178], [-7.693, 0.0, 1.178], [-1.923, 1.11, 1.963], [-7.693, -2.221, 1.963], [0.0, 4.442, 1.963], [-3.846, 4.442, 1.963], [-5.77, 1.11, 1.963], [-1.923, 1.11, 4.318], [-7.693, -2.221, 4.318], [0.0, 4.442, 4.318], [-3.846, 4.442, 4.318], [-5.77, 1.11, 4.318], [0.0, 2.221, 5.104], [-5.77, -1.11, 5.104], [-7.693, 2.221, 5.104], [-1.923, 5.552, 5.104], [-3.846, 2.221, 5.104], [-5.739, -1.09, 7.446], [-7.709, 2.307, 7.438], [-0.059, 2.161, 7.48], [-1.903, 5.544, 7.463], [-3.828, 2.183, 7.484], [-7.798, 0.069, 8.116], [-1.944, 3.334, 8.273], [-5.734, 3.32, 8.272], [-3.783, -0.044, 8.408], [-9.627, 3.312, 8.431], [-6.063, -0.944, 10.164], [-8.188, 1.018, 10.282], [-1.914, 0.805, 10.467], [-3.286, 5.549, 10.578], [-4.91, 3.341, 10.555], [-2.482, 3.126, 10.603], [-9.473, 3.042, 10.863], [-6.144, 1.381, 11.264], [-8.555, -1.382, 11.257], [-9.651, 0.692, 12.149], [-1.736, 6.134, 12.466], [-3.841, 1.46, 12.486], [-4.598, -1.338, 12.531], [-6.996, 3.465, 12.565], [-2.322, 3.897, 12.868], [-7.053, -0.182, 13.421], [-0.492, 1.624, 13.468], [-4.911, 3.949, 14.375], [-9.556, 1.922, 14.56], [-3.109, -0.498, 14.821], [-7.767, 4.051, 15.098], [-2.657, 2.828, 15.478], [-5.971, 1.823, 15.534], [-0.879, 0.774, 16.138], [-5.716, -1.382, 16.533], [-8.74, -0.339, 16.467], [-3.665, 0.739, 17.071], [-8.324, 2.979, 17.478], [-1.702, 5.125, 17.61], [-6.448, 0.775, 17.956], [-1.357, 1.85, 18.554], [-4.45, 3.012, 18.315], [-9.201, 0.746, 19.018], [-4.2, -0.397, 19.414], [-7.459, -1.358, 19.5], [-2.338, 4.113, 19.951], [-6.873, 2.057, 20.208], [-0.467, 6.221, 20.747]]}, "structure_relaxed_in_r2scan": {"lattice_angstrom": [[0.0, 6.662, 0.0], [-9.616, -3.331, 0.0], [2.418, -1.662, 35.261]], "species": ["Rh", "Zr", "Zr", "Rh", "Zr", "Zr", "Si", "Rh", "Zr", "Si", "Si", "Si", "Rh", "Si", "Si", "Si", "Si", "Zr", "Zr", "Si", "Si", "Si", "Si", "Si", "Si", "Si", "Si", "Si", "Si", "Si", "Si", "Si", "Si", "Si", "Si", "Si", "Si", "Si", "Si", "Si", "Si", "Si", "Si", "Si", "Si", "Si", "Si", "Si", "Si", "Si", "Si", "Si", "Si", "Si", "Si", "Si", "Si", "Si", "Si", "Si", "Si", "Si", "Si", "Si", "Si", "Si", "Si", "Si", "Si", "Si", "Si", "Si", "Si", "Si", "Si", "Si", "Si", "Si", "Si", "Zr", "Si", "Si", "Rh", "Si", "Si", "Rh", "Si", "Si", "Si", "Si", "Zr", "Si", "Zr", "Rh", "Zr", "Zr", "Rh", "Zr", "Zr", "Rh", "Zr", "Zr", "Rh", "Zr", "Zr", "Rh", "Zr", "Zr", "Rh", "Zr", "Zr", "Rh", "Zr", "Zr", "Rh", "Zr", "Zr"], "cartesian_positions_angstrom": [[-7.582, -0.846, -14.522], [-5.709, 3.501, -14.11], [-2.464, 4.748, -13.724], [-0.761, 2.538, -13.3], [-8.362, 1.578, -13.138], [-5.382, 0.195, -12.78], [-0.76, 0.196, -12.623], [-3.516, 2.442, -12.2], [-7.97, -1.719, -12.045], [-4.86, 4.377, -11.765], [-2.86, -0.281, -11.62], [-0.186, 3.715, -11.245], [-6.401, 2.681, -10.876], [-7.354, 0.55, -10.689], [-2.559, 4.101, -10.661], [-8.851, 2.808, -10.613], [-4.382, 1.198, -10.353], [-1.434, 1.554, -10.279], [-5.672, -1.187, -9.506], [-5.876, 3.076, -8.537], [-9.527, 3.269, -8.327], [-3.769, 0.134, -8.238], [-2.017, 3.432, -8.303], [-7.74, 0.017, -8.266], [-3.939, 4.414, -7.482], [-7.648, -2.253, -7.493], [-1.823, 1.154, -7.466], [-0.061, 4.436, -7.46], [-5.771, 1.065, -7.384], [-7.693, -2.221, -5.104], [-3.846, 4.442, -5.104], [-5.77, 1.11, -5.104], [0.0, 4.442, -5.104], [-1.923, 1.11, -5.104], [-5.77, -1.11, -4.318], [-1.923, 5.552, -4.318], [-3.846, 2.221, -4.318], [-7.693, 2.221, -4.318], [0.0, 2.221, -4.318], [-5.77, -1.11, -1.963], [-1.923, 5.552, -1.963], [-3.846, 2.221, -1.963], [-7.693, 2.221, -1.963], [0.0, 2.221, -1.963], [-3.846, 0.0, -1.178], [0.0, 6.662, -1.178], [-1.923, 3.331, -1.178], [-5.77, 3.331, -1.178], [-7.693, 0.0, -1.178], [-3.846, 0.0, 1.178], [0.0, 6.662, 1.178], [-1.923, 3.331, 1.178], [-5.77, 3.331, 1.178], [-7.693, 0.0, 1.178], [-1.923, 1.11, 1.963], [-7.693, -2.221, 1.963], [0.0, 4.442, 1.963], [-3.846, 4.442, 1.963], [-5.77, 1.11, 1.963], [-1.923, 1.11, 4.318], [-7.693, -2.221, 4.318], [0.0, 4.442, 4.318], [-3.846, 4.442, 4.318], [-5.77, 1.11, 4.318], [0.0, 2.221, 5.104], [-5.77, -1.11, 5.104], [-7.693, 2.221, 5.104], [-1.923, 5.552, 5.104], [-3.846, 2.221, 5.104], [-5.754, -1.058, 7.443], [-7.743, 2.348, 7.444], [-0.083, 2.184, 7.491], [-1.919, 5.576, 7.454], [-3.834, 2.194, 7.481], [-7.802, 0.093, 8.074], [-1.965, 3.38, 8.298], [-5.749, 3.327, 8.25], [-3.792, -0.03, 8.412], [-9.667, 3.332, 8.465], [-6.076, -0.988, 10.164], [-8.174, 0.964, 10.269], [-1.906, 0.738, 10.4], [-3.285, 5.445, 10.489], [-4.932, 3.306, 10.524], [-2.508, 3.062, 10.624], [-9.417, 2.969, 10.908], [-6.147, 1.326, 11.281], [-8.544, -1.418, 11.264], [-9.625, 0.653, 12.145], [-1.779, 6.127, 12.416], [-3.803, 1.454, 12.473], [-4.522, -1.36, 12.477], [-6.974, 3.425, 12.544], [-2.284, 3.877, 12.873], [-6.973, -0.259, 13.461], [-0.498, 1.6, 13.472], [-4.924, 3.889, 14.286], [-9.506, 1.888, 14.527], [-3.11, -0.464, 14.784], [-7.769, 4.046, 15.111], [-2.718, 2.868, 15.465], [-5.985, 1.784, 15.535], [-0.911, 0.802, 16.061], [-5.653, -1.397, 16.467], [-8.703, -0.364, 16.484], [-3.663, 0.74, 17.05], [-8.334, 2.942, 17.451], [-1.747, 5.155, 17.572], [-6.45, 0.772, 17.939], [-1.371, 1.866, 18.472], [-4.502, 3.003, 18.326], [-9.212, 0.697, 18.978], [-4.221, -0.42, 19.386], [-7.426, -1.439, 19.432], [-2.362, 4.15, 19.906], [-6.914, 1.999, 20.19], [-0.495, 6.322, 20.627]]}}], "notes_on_the_results": {"notes": ["at electron barriers under 0.11 eV the Fermi level is inside r²SCAN's own conduction band, whose electrons may hold the barrier up", "in all of its cells the two crystals have mixed, so the interface isn't abrupt: the barrier there is that of the mixed layer found, and not of the contact's own crystal and face, and the interface energy includes the heat of that reaction, as far as this thin cell and short search let it go", "the search could add or remove atoms at the chemical potentials given, as if from a reservoir, and the interface energy includes what that gained; had the two crystals been their only source, with pure elements left over, the same cells would give −0.31 J/m², or less if those elements reacted in turn"]}, "run_times": ["structure search with the learned potential PET-MAD, 5 runs (117 to 190 atoms): 411 to 1,156 s each on 16 vCPUs (AMD EPYC, Intel Xeon).", "r²SCAN relaxation in our DFT code, 4 runs (117 to 190 atoms): 149 to 342 s each on 16 vCPUs (AMD EPYC).", "r²SCAN single point in our DFT code (190 atoms): 599 s on 60 vCPUs (AMD EPYC).", "r²SCAN single point in our DFT code, 3 runs (117 to 185 atoms): 83 to 157 s each on 16 vCPUs (AMD EPYC)."]}